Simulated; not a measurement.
{"formula": "CsLiMoO4", "space_group": "F-43m", "property": "second-order optical susceptibility", "method": {"name": "r²SCAN perturbation theory to third order, for the electrons at low frequency with the ions held", "program": "The DFT code, with our own scripts for the figures over directions", "known_error": "In our tests on 17 crystals with gaps over 1.5 eV in r²SCAN, a main entry was typically 15% from the one measured with infrared light and at worst 3 times it, in NaNO₂, and small entries were far rougher."}, "notes": ["The response has local fields but no excitons, and keeps r²SCAN's own gap, which is about 5.0 eV on its k-mesh, though a mesh can miss the band edges.", "d is half of χ⁽²⁾, in Voigt's notation with x, y and z along a, b and c. Symmetry, and Kleinman's at low frequency, gives the entries that aren't listed, and all change sign in the inverted crystal.", "A powder's d is Kurtz and Perry's root mean square over orientations, which ignores phase matching. The largest d is a size, without its sign.", "Miller's ratio is the powder's d over the cube of the mean linear susceptibility.", "A direction in square brackets is a lattice vector's.", "The remaining notes are on the crystal's structure and ground state.", "A real form can lie above another if it is made at high pressure or temperature. DFT can also misrank two forms, as r²SCAN puts rutile above anatase, and hcp Co above bcc.", "In a wide-gap oxide of Ti, V, Nb, Ta, Mo or W, the gap in r²SCAN is typically 0 to 15% below the measured edge of absorption, by our tests."], "caution": "Some of these results are doubtful; see the notes after them.", "structure": {"cell": {"a": 8.415}, "sites": [["Cs", "4a", 0, 0, 0], ["Li", "4c", 0.25, 0.25, 0.25], ["Mo", "4b", 0.5, 0.5, 0.5], ["O", "16e", 0.379, 0.379, 0.379]], "relaxed_in": "r²SCAN", "starting_structure": "a calculated one from the Materials Project"}, "values": {"powder_d_pm_per_V": 1.15, "largest_d_with_pump_and_harmonic_polarised_alike_pm_per_V": 1.57, "light_polarised_for_that_d": "along [111]", "d_pm_per_V": {"d14": -1.36}, "refractive_index": 1.57, "miller_ratio_pm_per_V": 0.366}, "ground_state": {"method": "r²SCAN", "program": "dft", "energy_above_hull_meV_per_atom": 7, "magnetic_order": "none"}, "notes_on_the_results": {"notes": ["A vibration at Γ is imaginary, at 72i cm⁻¹, so in r²SCAN the crystal would distort, unless zero-point motion or heat holds it. The values are for the structure as it stands.", "The remaining notes are on the crystal's structure and ground state.", "The crystal lies 7 meV per atom above another structure of this formula, one from OQMD in space group Cc."]}, "run_times": {"this_property": ["r²SCAN DFPT Raman tensors and χ⁽²⁾ with their ground state (7 atoms, 3×3×3 k-mesh, further k-points of its own for the field's response): 16 s on 16 vCPUs (Intel Xeon)."]}}